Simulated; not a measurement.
{"formula": "Y3Cu2Ga", "space_group": "P4/mmm", "property": "Bader charges", "method": {"name": "r²SCAN, with Bader's analysis of the density", "program": "our DFT code", "known_error": "In our tests on over 100 crystals, our DFT code's and VASP's mean charges of an element differed by 0.01 e in the median, and by about 0.3 e at most, in perchlorates, where our DFT code's match a calculation with all the electrons."}, "notes": ["A Bader charge is not an oxidation state: in a salt it's usually smaller, and in an alloy it also counts how the atoms share the space.", "Our own script averages the atoms' charges, and gives any maximum of the density on a bond between two like atoms of a non-metal or metalloid to those atoms.", "Electrons between the atoms, as in an electride, count as an atom's unless the density has a maximum there."], "caution": "The crystal's structure or ground state is in some doubt; see the notes after the results.", "structure": {"cell": {"a": 3.485, "c": 10.602}, "sites": [["Y", "1a", 0, 0, 0], ["Y", "2g", 0, 0, 0.3263], ["Cu", "2h", 0.5, 0.5, 0.1647], ["Ga", "1d", 0.5, 0.5, 0.5]], "relaxed_in": "r²SCAN", "starting_structure": "a calculated one from the Alexandria database"}, "values": {"mean_charges_e": {"Y": 1.51, "Cu": -1.5, "Ga": -1.52}, "mean_basin_volumes_Å3": {"Y": 16.8, "Cu": 25.1, "Ga": 28.1}}, "ground_state": {"method": "r²SCAN", "program": "our DFT code", "energy_above_hull_meV_per_atom": 51, "magnetic_order": "none"}, "notes_on_the_results": {"notes": ["The remaining notes are on the crystal's structure and ground state.", "Another structure of this formula, one from Alexandria in space group P-3m1, lies 8 meV per atom below the crystal."]}, "run_times": {"this_property": ["Our DFT code, r²SCAN single point with Bader charges (6 atoms, 726 k-points): 18 s on 4 vCPUs (AMD EPYC)."]}}